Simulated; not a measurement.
{"formula": "Co(VO)2(PO4)2", "space_group": "P2_1/c", "property": "surface energy and band edges", "of": {"face": "(0 1 0)", "termination": "O (out of 4 O), with half a plane of P at 0.92 Å, half a plane of CoO4 at 1.83 Å, half a plane of P at 2.73 Å, O at 3.00 Å, V at 3.45 Å, 3 O (out of 4 O) at 3.65 Å and V at 3.85 Å beneath it as cut"}, "method": {"name": "r²SCAN+U (U = 2.3 eV on Co and 1 eV on V) on a slab", "program": "dft"}, "notes": ["The cut isn't flat, but goes round some atoms.", "The cut breaks 8.6 V–O (1.90 to 2.04 Å) and 6.5 Co–O (2.06 to 2.08 Å) bonds per nm², for the two new faces together.", "In the slab, the orbitals that have a U started from the crystal's own filling. The free atoms were slightly shaken. The outer ions' other fillings weren't searched, and one may lie lower.", "The slab is bare and stoichiometric. A learned potential (PET-OMat) chose its cut and starting positions, from which r²SCAN+U relaxed it, with its middle held.", "The remaining notes are on the crystal's structure and ground state.", "In our tests on oxides, the gap in r²SCAN with a U missed measured ones by 0.5 eV on average, and was about as often too wide as too narrow.", "r²SCAN+U can choose the wrong magnetic order, or give one to a crystal that really has none."], "caution": "Some of these results are doubtful; see the notes after them.", "values": {"surface_energy_J_per_m2": null, "ionisation_energy_eV": null, "electron_affinity_eV": null}, "structure": {"cell": {"a": 7.289, "b": 7.304, "c": 7.356, "beta": 119.97}, "sites": [["Co", "2a", 0, 0, 0], ["V", "4e", 0.2623, 0.2228, 0.4611], ["P", "4e", 0.252, 0.6234, 0.249], ["O", "4e", 0.0538, 0.7489, 0.1452], ["O", "4e", 0.2274, 0.0027, 0.9058], ["O", "4e", 0.2358, 0.1609, 0.2328], ["O", "4e", 0.2658, 0.5083, 0.0849], ["O", "4e", 0.4406, 0.7512, 0.3601]], "relaxed_in": "r²SCAN+U (U = 2.3 eV on Co and 1 eV on V)", "starting_structure": "a calculated one from the Materials Project", "slab": {"atoms": 120, "thickness_A": 14.6, "surface_cell": {"a": 7.29, "b": 12.74, "gamma": 90.3}}}, "ground_state": {"method": "r²SCAN+U", "program": "dft", "energy_above_hull_meV_per_atom": 0, "magnetic_order": "antiferromagnetic"}, "notes_on_the_results": {"notes": ["The slab, or the cell that it's set against, may not have kept the crystal's state of spins and orbitals, since the slab has under a quarter of that cell's gap. So its figures are unreliable, and none is given as a value."], "on_the_method": {"known_error": "None applies, since it gives no value."}}, "run_times": {"this_property": ["The learned potential PET-OMat, first guess at the structure, which DFT may not use (60 atoms): 10 s on 4 vCPUs (AMD EPYC).", "The learned potential PET-OMat, screening and relaxations of candidate slabs, 7 runs: from 8 s (at most 96 atoms) to 35 min (at most 200 atoms, 10 faces) on 16 vCPUs (AMD EPYC), summing to 57 min.", "r²SCAN+U single point, 19 runs (spin-polarised): from 24 s (60 atoms, 4 k-points, cell with vacuum) to 11 min (180 atoms, 6 k-points, cell with vacuum) on 16 vCPUs (AMD EPYC), summing to 60 min.", "r²SCAN+U single point (120 atoms, 64 k-points, spin-polarised, cell with vacuum): 22 min on 32 vCPUs (AMD EPYC).", "r²SCAN+U relaxation in a fixed cell, 11 runs (spin-polarised): from 1.9 min (60 atoms, 24 k-points, 6 steps) to 24 min (120 atoms, 6 k-points, cell with vacuum, 14 steps) on 16 vCPUs (AMD EPYC), summing to 2.3 h.", "r²SCAN+U single point with band energies, 4 runs (spin-polarised): from 22 s (60 atoms, 12 k-points, bands at 1 k-point) to 14 min (180 atoms, 6 k-points, bands at 17 k-points, cell with vacuum) on 16 vCPUs (AMD EPYC), summing to 33 min.", "HSE06 single point with band energies (60 atoms, 12 k-points, bands at 4 k-points, spin-polarised): 2.6 min on 32 vCPUs (AMD EPYC).", "HSE06 single point, with its SCF unconverged, 3 runs (120 atoms, 2 k-points, spin-polarised, cell with vacuum): 19 to 35 min each on 32 vCPUs (AMD EPYC), summing to 76 min.", "HSE06 single point (120 atoms, 2 k-points, spin-polarised, cell with vacuum): 4.8 h on 32 vCPUs (AMD EPYC).", "HSE06 single point (60 atoms, 4 k-points, spin-polarised, cell with vacuum): 3.1 h on 16 vCPUs (AMD EPYC).", "Together these used 334 vCPU-hours.", "These runs were for 6 cuts of its faces together."]}}